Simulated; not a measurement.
{"formula": "C7H9FN2O2", "space_group": "P-1", "property": "electric field gradients and quadrupole couplings", "method": {"name": "r²SCAN+rVV10", "program": "dft", "known_error": "In our tests on 74 crystals, 83 quadrupole couplings of various elements lay typically 10% from the measured ones, and within 25% four times in five, though small ones can be far off."}, "notes": ["The gradients are for atoms at rest. Vzz is the tensor's principal value of largest size. A coupling is the size of eQVzz/h, for the isotope's tabulated quadrupole moment Q (Stone, IAEA, INDC(NDS)-0833, 2021). A site's number counts its element's sites in the structure's order.", "Our tests had no ²H, and no ¹⁴N in a molecule. Where water or a CH₃, NH₃ or NH₄ group turns, a measured coupling is an average, and can be far smaller.", "The remaining notes are on the crystal's structure and ground state.", "In a crystal of molecules, the gap in r²SCAN+rVV10 was typically 35 to 45% narrower than by G₀W₀ in our tests."], "caution": "Some of these results are doubtful; see the notes after them.", "values": {"sites": {"C1": {"Vzz_1e21_V_per_m2": 2.9, "asymmetry": 0.79}, "C2": {"Vzz_1e21_V_per_m2": 4.65, "asymmetry": 0.31}, "C3": {"Vzz_1e21_V_per_m2": 1.05, "asymmetry": 0.19}, "C4": {"Vzz_1e21_V_per_m2": 2.62, "asymmetry": 0.96}, "C5": {"Vzz_1e21_V_per_m2": 0.9, "asymmetry": 0.91}, "C6": {"Vzz_1e21_V_per_m2": 5.48, "asymmetry": 0.12}, "C7": {"Vzz_1e21_V_per_m2": -1.88, "asymmetry": 0.45}, "H1": {"Vzz_1e21_V_per_m2": 2.83, "asymmetry": 0.03, "isotope": "2H", "quadrupole_coupling_size_MHz": 0.196, "highest_NQR_line_MHz": 0.148}, "H2": {"Vzz_1e21_V_per_m2": 2.84, "asymmetry": 0.02, "isotope": "2H", "quadrupole_coupling_size_MHz": 0.196, "highest_NQR_line_MHz": 0.148}, "H3": {"Vzz_1e21_V_per_m2": 2.78, "asymmetry": 0.07, "isotope": "2H", "quadrupole_coupling_size_MHz": 0.192, "highest_NQR_line_MHz": 0.147}, "H4": {"Vzz_1e21_V_per_m2": 2.84, "asymmetry": 0.04, "isotope": "2H", "quadrupole_coupling_size_MHz": 0.196, "highest_NQR_line_MHz": 0.149}, "H5": {"Vzz_1e21_V_per_m2": 2.75, "asymmetry": 0.04, "isotope": "2H", "quadrupole_coupling_size_MHz": 0.19, "highest_NQR_line_MHz": 0.144}, "H6": {"Vzz_1e21_V_per_m2": 2.77, "asymmetry": 0.1, "isotope": "2H", "quadrupole_coupling_size_MHz": 0.191, "highest_NQR_line_MHz": 0.148}, "H7": {"Vzz_1e21_V_per_m2": 2.77, "asymmetry": 0.03, "isotope": "2H", "quadrupole_coupling_size_MHz": 0.191, "highest_NQR_line_MHz": 0.145}, "H8": {"Vzz_1e21_V_per_m2": 2.21, "asymmetry": 0.23, "isotope": "2H", "quadrupole_coupling_size_MHz": 0.153, "highest_NQR_line_MHz": 0.123}, "H9": {"Vzz_1e21_V_per_m2": 2.71, "asymmetry": 0.09, "isotope": "2H", "quadrupole_coupling_size_MHz": 0.187, "highest_NQR_line_MHz": 0.145}, "O1": {"Vzz_1e21_V_per_m2": -12.8, "asymmetry": 0.69, "isotope": "17O", "quadrupole_coupling_size_MHz": 7.92, "highest_NQR_line_MHz": 2.21}, "O2": {"Vzz_1e21_V_per_m2": 16.7, "asymmetry": 0.55, "isotope": "17O", "quadrupole_coupling_size_MHz": 10.3, "highest_NQR_line_MHz": 2.95}, "N1": {"Vzz_1e21_V_per_m2": -7.21, "asymmetry": 0.54, "Vzz_axis": "at 56° to its shortest bond (to C)", "isotope": "14N", "quadrupole_coupling_size_MHz": 3.56, "highest_NQR_line_MHz": 3.15}, "N2": {"Vzz_1e21_V_per_m2": -5.03, "asymmetry": 0.68, "Vzz_axis": "at 89° to the line to its nearest atom, an H", "isotope": "14N", "quadrupole_coupling_size_MHz": 2.48, "highest_NQR_line_MHz": 2.29}, "F": {"Vzz_1e21_V_per_m2": 28.3, "asymmetry": 0.11}}}, "structure": {"cell": {"a": 4.343, "b": 8.171, "c": 10.638, "alpha": 91.07, "beta": 78.63, "gamma": 83.94}, "sites": [["C", "2i", 0.0455, 0.2245, 0.1893], ["C", "2i", 0.0738, 0.0751, 0.2441], ["C", "2i", 0.1074, 0.2748, 0.955], ["C", "2i", 0.1504, 0.9674, 0.6479], ["C", "2i", 0.268, 0.2647, 0.0708], ["C", "2i", 0.3298, 0.5738, 0.3499], ["C", "2i", 0.3952, 0.6933, 0.6598], ["H", "2i", 0.0403, 0.1549, 0.9309], ["H", "2i", 0.1048, 0.6372, 0.0246], ["H", "2i", 0.1323, 0.6404, 0.4158], ["H", "2i", 0.2658, 0.3148, 0.8715], ["H", "2i", 0.3505, 0.3831, 0.0888], ["H", "2i", 0.2762, 0.5676, 0.2542], ["H", "2i", 0.4745, 0.1729, 0.0514], ["H", "2i", 0.4395, 0.1395, 0.4752], ["H", "2i", 0.4542, 0.3685, 0.6522], ["O", "2i", 0.147, 0.1028, 0.5969], ["O", "2i", 0.3621, 0.4108, 0.3989], ["N", "2i", 0.1952, 0.6565, 0.7605], ["N", "2i", 0.3834, 0.8403, 0.6034], ["F", "2i", 0.3154, 0.9587, 0.1975]], "relaxed_in": "r²SCAN+rVV10", "starting_structure": "a measured one from the Crystallography Open Database"}, "ground_state": {"method": "r²SCAN+rVV10", "program": "dft", "energy_above_hull_meV_per_atom": 249, "magnetic_order": "none"}, "notes_on_the_results": {"notes": ["By Löwdin's projections, N1's p orbital along the axis of Vzz holds 1.58 electrons, and the two across it 1.20 each on average; N2's p orbital along the axis of Vzz holds 1.52 electrons, and the two across it 1.26 each on average. These counts move charge from anions to cations, so they compare only between sites with like neighbours, and to about 0.03 electron. In our tests such counts followed large changes of a gradient, but not always those of about 10%.", "Where the asymmetry is near 1, Vzz's sign and axis say little.", "The remaining notes are on the crystal's structure and ground state.", "Its volume ends 10% smaller than in the measured structure from which it began. The calculation leaves out thermal and zero-point expansion."]}, "run_times": {"this_property": ["r²SCAN+rVV10 single point with electric field gradients (42 atoms, 108 k-points): 11 s on 16 vCPUs (AMD EPYC).", "r²SCAN+rVV10 single point (42 atoms, 108 k-points): 43 s on 16 vCPUs (Intel Xeon).", "Together these used 14 vCPU-minutes."]}}